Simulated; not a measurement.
{"formula": "NpH2Br8", "space_group": "C2/m", "property": "relaxed structure and formation energy", "method": {"name": "r²SCAN+rVV10", "program": "dft", "known_error": "On molecular and organic crystals with hydrogen in our tests, none with a Hubbard U, it put 14 formation energies 0.1 eV per atom below their measured enthalpies, and made volumes 5% too small, on average."}, "notes": ["A learned potential took the relaxation's first steps, and DFT finished it. No distortion of lower symmetry was looked for, except any that an order of spins or orbitals brings, so the crystal may be unstable against one.", "The values with spin–orbit coupling rest on a further run, with no atom moved and the spins started along c. All the others leave it out. With Pa to Cm we haven't tested the coupling's effect on the formation energy against measurement, and it can differ much between functionals and between programs.", "The hull is built from a list of measured and predicted phases of these elements, in the same method. Most of those were relaxed by a learned potential and then loosely by DFT, which in a few left the potential's cell as it was.", "In our tests the cohesive energies of Th to Cm missed by up to 1 eV per atom.", "The cohesive energy is relative to free atoms, and not to free molecules.", "A label such as Br1 counts that element's sites, in the structure's order.", "The formation energy is relative to α-Np, H₂ molecules and solid Br₂.", "Our list of phases has no other structure of this formula, so none was compared.", "A partly filled 5f shell has several states in r²SCAN, and a calculation can end in one that is up to 0.1 eV per atom above the lowest, with another gap and another ranking of the magnetic orders.", "The moments on neptunium are the spins alone, without the orbital moment, which opposes the spin and is usually as large or larger. The real moments on neptunium, and their order, may be quite different, or they may vanish.", "Neptunium has no stable isotope, so this crystal is radioactive.", "Its gap is called direct or indirect in the zone of the magnetic cell, which is twice as large as the crystal's primitive cell and folds its bands. r²SCAN puts the filled 5f levels of neptunium too high and the empty ones too low, so the real gap may be much wider than r²SCAN's, as it was by 1.5 to 2 eV in our tests of three dioxides.", "r²SCAN+rVV10 can choose the wrong magnetic order, or give one to a crystal that really has none."], "caution": "Some of these results are doubtful; see the notes after them.", "structure": {"cell": {"a": 13.36, "b": 7.797, "c": 6.321, "beta": 89.69}, "sites": [["Np", "2a", 0, 0, 0], ["H", "4i", 0.2374, 0, 0.2989], ["Br", "4i", 0.1625, 0, 0.769], ["Br", "4i", 0.3442, 0, 0.2903], ["Br", "8j", 0.0784, 0.2373, 0.2413]], "relaxed_in": "r²SCAN+rVV10", "before_relaxation": {"source": "a calculated one from the Open Quantum Materials Database", "space_group": "C2/m", "cell": {"a": 12.826, "b": 9.666, "c": 6.677, "beta": 90.13}, "sites": [["Np", "2a", 0, 0, 0], ["H", "4i", 0.2723, 0, 0.2685], ["Br", "4i", 0.1629, 0, 0.763], ["Br", "4i", 0.3834, 0, 0.3026], ["Br", "8j", 0.0888, 0.1917, 0.2207]]}}, "values": {"formation_energy_eV_per_atom": -0.777, "energy_above_hull_meV_per_atom": 46, "cohesive_energy_eV_per_atom": 2.73, "band_gap_eV": 1.15, "gap_is_direct": false, "least_direct_gap_eV": 1.23, "density_g_per_cm3": 4.43, "volume_Å3_per_atom": 29.93, "magnetic_order": "antiferromagnetic", "kind_of_order_is_decided_in_this_method": true, "net_moment_μB_per_formula_unit": 0.0, "formation_energy_with_spin_orbit_eV_per_atom": -0.797, "band_gap_with_spin_orbit_eV": 1.06, "dimensions_of_bonding": 0, "is_polar": false, "nearest_neighbours_Å": {"H–Br": 1.43, "Np–Br": 2.61}, "neighbours": {"Np": "6 Br (2 at 2.61 and 4 at 2.62 Å) [NpBr₆ octahedron]", "H": "1 Br at 1.43 Å, facing 2 Br at 2.84 Å (Br–H···Br 138°)", "Br1": "1 Np at 2.61 Å", "Br2": "1 H at 1.43 Å", "Br3": "1 Np at 2.62 Å"}, "lowest_mixture_of_other_formulas": [{"formula": "NpBr4", "space_group": "I4_1/a", "share_of_atoms": 0.455, "formation_energy_eV_per_atom": -1.599, "structure_is_by_analogy": true}, {"formula": "HBr", "space_group": "Cmc2_1", "share_of_atoms": 0.364, "formation_energy_eV_per_atom": -0.264, "structure_is_from": "the Materials Project"}, {"formula": "Br2", "share_of_atoms": 0.182}], "energy_above_that_mixture_meV_per_atom": 46}, "notes_on_the_results": {"notes": ["The crystal's relaxation moved far from the starting structure.", "The strongest bonds, judged by their lengths, form separate NpBr₆ and HBr groups, and the shortest contact between those is H–Br at 2.84 Å. Between atoms other than H it is Br–Br at 3.75 Å."]}, "run_times": {"relaxation_and_ground_state": ["The learned potential PET-OMat, first guess at the structure, which DFT may not use (11 atoms): 7 s on 4 vCPUs (AMD EPYC).", "r²SCAN+rVV10 single point, 7 runs (11 atoms): from 18 s (24 k-points, light settings) to 91 s (24 k-points, spin-polarised) on 4 vCPUs (Intel Xeon), summing to 5.6 min.", "r²SCAN+rVV10 single point, 23 runs (spin-polarised): from 15 s (22 atoms, 12 k-points, light settings) to 89 s (22 atoms, 18 k-points, light settings) on 16 vCPUs (Intel Xeon), summing to 17 min.", "r²SCAN+rVV10 relaxation, 5 runs (spin-polarised): from 43 s (11 atoms, 30 k-points, 2 steps) to 9.7 min (11 atoms, 24 k-points, 26 steps) on 16 vCPUs (Intel Xeon), summing to 14 min.", "r²SCAN+rVV10 single point with band energies, 4 runs (22 atoms, spin-polarised): from 53 s (12 k-points, bands at 12 k-points) to 1.9 min (64 k-points, bands at 73 k-points) on 16 vCPUs (Intel Xeon), summing to 6.0 min.", "r²SCAN+rVV10+SOC single point with band energies (22 atoms, 12 k-points, bands at 12 k-points): 5.5 min on 16 vCPUs (Intel Xeon).", "Together these used 12 vCPU-hours."]}}